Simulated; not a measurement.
{"formula": "TiZn5", "space_group": "Cmmm", "property": "Bader charges", "method": {"name": "r²SCAN, with Bader's analysis of the density", "program": "our DFT code", "known_error": "In our tests on over 100 crystals, our DFT code's and VASP's mean charges of an element differed by 0.01 e in the median, and by about 0.3 e at most, in perchlorates, where our DFT code's match a calculation with all the electrons."}, "notes": ["Sites are numbered by element in the order of the structure's list, and are given only where an element's atoms differ by 0.05 e or more.", "A Bader charge is not an oxidation state: in a salt it's usually smaller, and in an alloy it also counts how the atoms share the space.", "Our own script averages the atoms' charges, and gives any maximum of the density on a bond between two like atoms of a non-metal or metalloid to those atoms.", "Electrons between the atoms, as in an electride, count as an atom's unless the density has a maximum there."], "caution": "The crystal's structure or ground state is in some doubt; see the notes after the results.", "structure": {"cell": {"a": 3.903, "b": 11.154, "c": 3.98}, "sites": [["Ti", "2a", 0, 0, 0], ["Zn", "2c", 0.5, 0, 0.5], ["Zn", "4i", 0, 0.325, 0], ["Zn", "4j", 0, 0.1627, 0.5]], "relaxed_in": "r²SCAN", "starting_structure": "a calculated one from the Alexandria database"}, "values": {"mean_charges_e": {"Ti": 1.21, "Zn": -0.24}, "charges_of_unlike_sites_e": {"Zn1": -0.3, "Zn2": -0.23, "Zn3": -0.23}, "mean_basin_volumes_Å3": {"Ti": 11.2, "Zn": 15.1}}, "ground_state": {"method": "r²SCAN", "program": "our DFT code", "energy_above_hull_meV_per_atom": 16, "magnetic_order": "antiferromagnetic"}, "notes_on_the_results": {"notes": ["The remaining notes are on the crystal's structure and ground state.", "Only some starts reach its moments, and DFT often gives such a metal moments that the real one lacks, so this one's may not be real."]}, "run_times": {"this_property": ["Our DFT code, r²SCAN single point with Bader charges (12 atoms, 540 k-points, spin-polarised): 26 s on 16 vCPUs (AMD EPYC)."]}}